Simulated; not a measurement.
{"formula": "MgZnSe2", "space_group": "Pmc2_1", "property": "band gap under pressure", "method": {"name": "r²SCAN+rVV10, from cells of slightly less and more volume with the shape and atoms relaxed, at 0 K", "program": "dft", "known_error": "In our tests of r²SCAN on nine mostly stiff crystals without moments, the gap's dE/d ln V was on average 1.0 eV from the measured one and its dE/dP 7 meV per GPa, though a soft crystal's error per GPa can be many times that."}, "notes": ["The remaining notes are on the crystal's structure and ground state.", "The gap in r²SCAN+rVV10 is typically 20 to 30% too narrow, by our tests."], "structure": {"cell": {"a": 4.081, "b": 7.11, "c": 6.685}, "sites": [["Mg", "2a", 0, 0.1706, 0], ["Zn", "2b", 0.5, 0.3363, 0.4994], ["Se", "2a", 0, 0.1738, 0.3841], ["Se", "2b", 0.5, 0.3436, 0.8662]], "relaxed_in": "r²SCAN+rVV10", "starting_structure": "a calculated one from the Alexandria database"}, "values": {"gap_slope_with_pressure_meV_per_GPa": 68.2, "gap_slope_with_log_volume_eV": -3.97, "least_direct_gap_slope_with_log_volume_eV": -3.97, "hydrostatic_bulk_modulus_GPa": 58.2}, "ground_state": {"method": "r²SCAN+rVV10", "program": "dft", "energy_above_hull_meV_per_atom": 27, "band_gap_eV": 2.49, "magnetic_order": "none"}, "notes_on_the_results": {"notes": ["With 2% less and more volume (steps of 0.02 in ln V), and the shape and atoms relaxed, the pressure changes by +1.21 and −1.11 GPa, which is a bulk modulus of 58.2 GPa. Each 1% of volume changes a by 0.35%, b by 0.33% and c by 0.32%.", "The r²SCAN+rVV10 gap changes by +79 meV when squeezed and by −79 meV when stretched, so dE/d ln V is −3.97 eV and dE/dP is 68.2 meV per GPa.", "The gap stays direct, so the least direct gap has nearly the same slope."]}, "run_times": {"this_property": ["r²SCAN+rVV10 relaxation in a fixed cell, 8 runs (8 atoms, 192 k-points): from 9 s (2 steps) to 18 s (4 steps) on 16 vCPUs (AMD EPYC), summing to 1.8 min.", "r²SCAN+rVV10 single point with band energies, 3 runs (8 atoms, 54 k-points, bands at 54 k-points): 17 to 19 s each on 4 vCPUs (AMD EPYC), summing to 55 s.", "Together these used 33 vCPU-minutes."]}}